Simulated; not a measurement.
{"title": "CCl₄ breaking its C–Cl bond, on bare GaP(110)", "sort": "an etchant's dissociation", "process": "chemical etching, by neutral molecules or atoms in a vacuum, with no ions, light or solvent", "equation": "the surface + CCl₄(g) → CCl₃ (near the surface, with no covalent bond to it) + Cl (on 1 Ga)", "notation": "A star marks an atom that is bound to the rest of the solid, a dot a dangling bond, and (g) one molecule or atom in the gas.", "surface": "bare GaP(110).", "molecules": ["CCl₄, carbon tetrachloride"], "series": [{"series": "A molecule breaks one of its bonds on a bare surface (the surface: bare GaP(110))", "what_changes": "the etchant", "here": "CCl₄"}, {"series": "A molecule breaks one of its bonds on a bare surface (the etchant: CCl₄)", "what_changes": "the surface and its site", "here": "bare GaP(110)"}], "method": {"slab": "The slab was cut from the bulk crystal, with 5 atomic layers and a bare, relaxed back. The lowest 2 are held. For this record DFT relaxed all but the 24 held atoms of the slab's 60 (Ga₃₀P₃₀), in a periodic cell of 11.53 by 10.87 Å at 90° (1.25 nm²) that is 25 Å high.", "dft": "Plane-wave PAW DFT, with a cutoff of 510 eV (around which the plane waves fade out), a 2×2 mesh of k-points shifted from Γ by 0.5 and 0.5 of a step, Gaussian smearing of 0.01 eV and a dipole correction. Each gas is one molecule in a box, at the same cutoff. Structures were converged on r²SCAN+rVV10's own forces, to 0.03 eV/Å unless a doubt says otherwise, by our optimiser, in which a learned potential only chooses the next point. Each energy is then a single point with a search for lower electronic states, magnetic ones included. The values in HSE06-D3(BJ), rev-vdW-DF2 and RPBE are such single points on r²SCAN+rVV10's structures, and not those methods' own minima or saddles. RPBE has no dispersion term, so can put a state that dispersion binds, as it does a large adsorbed molecule, far too high.", "search": "Paths were searched with the potential PET-MAD (PET-MAD-S 1.6, learned from r²SCAN without spin), with D3(BJ) added. From 4 choices of reacting atoms it relaxed 110 poses with the bonds half made, tried to climb from 16 of them to saddles, and drove the bonds from 10 other starts, and found 24 paths, repeats included. The choices were of these sorts: with only Cl drawn to Ga; with Cl drawn to Ga and C to P; with Cl drawn to Ga and C to Ga. 6 of the lowest paths were then tried in DFT. The record gives one that runs downhill from the gas if there is one, and otherwise the lowest, preferring those without side reactions. Each saddle has a negative curvature in DFT, and was followed down on both sides. A lower path, or another reaction altogether, may exist. Any barrier between the gas and the path's start wasn't searched for in DFT. Beside those counts, a second search from 33 new starts, with another learned potential, offered DFT one further path. The path that is given came from it. The lowest product was sought from poses of the whole gas, and then by 646 relaxations in another learned potential, with the fragments set down at random sites or as in like cases' products. DFT relaxed 2 of the forms that those searches gave. The times that are listed leave out those searches' runs on the potentials.", "zero_point_terms": "They are harmonic, from the vibrations of 9 atoms at and around the reacting bonds, with all the others held.", "warnings": "The optimiser's points go through the program's interface for dynamics, which can warn of a trajectory's energy whenever the search jumps to an unrelated structure. A real change of electronic state at a given structure shows against its single point, and is then listed as a doubt."}, "known_errors": ["This sort of step hasn't been checked against measurements. Where 17 saddles from the same search were set against experiments, mostly for small molecules on silicon and metals, r²SCAN+rVV10's energy from the gas was off by 0.38 eV on average (70% of their mean size), and too low in 16.", "In a random 44 steps with a whole barrier, a harder search from another seed moved that by a mean 0.04 eV (3%), and lowered no highest saddle by over 0.05 eV, but in two it found only a barrier 0.3 or 0.5 eV (5 or 48%) higher. Of eight with a partial or stray path, it lowered one by 1.05 eV (75% of those barriers' mean). Of 11 with no barrier, it gave a saddle in one. ", "Energies are electronic ones, extrapolated to no smearing, with no zero-point, thermal or entropy terms and no spin–orbit coupling. They hold for this slab and coverage, and the slab's size wasn't varied for this case.", "The usual search tries only some starts, at nearby pairs of sites, so for a dissociation it can miss a much easier route, such as an attack from another side or by a farther atom."], "reacting_bonds": {"mechanism_searched": "One C–Cl bond parts. The halves were drawn towards open atoms of the surface, but are free to end anywhere, or to part further.", "site_and_mechanism": "with only Cl drawn to Ga", "bonds_to_break": ["Cl62–C61"], "pairs_that_the_search_drew_together": ["Ga49–Cl62"]}, "outcome": "One saddle was found on the path. The lowest product found with no other bond of the gas parted is CCl₃ (on 1 P) + Cl (on 1 Ga).", "values": [{"quantity": "barrier", "definition": "The energy of the saddle less that of the path's start.", "eV": {"r²SCAN+rVV10": 0.46, "HSE06-D3(BJ)": 0.74, "rev-vdW-DF2": 0.44, "RPBE": 0.62}, "agreement": "The slab's 3 methods with dispersion span 0.30 eV, or 65% of r²SCAN+rVV10's value.", "zero_point_term_to_add_eV": {"r²SCAN+rVV10": -0.02}}, {"quantity": "saddle's energy from the gas", "definition": "The energy of the saddle less that of the reactants apart. It's negative where the saddle lies below the gas's level.", "eV": {"r²SCAN+rVV10": -0.02, "HSE06-D3(BJ)": 0.17, "rev-vdW-DF2": 0.02, "RPBE": 0.9}, "agreement": "The slab's 3 methods with dispersion lie on both sides of zero, and span 0.19 eV.", "zero_point_term_to_add_eV": {"r²SCAN+rVV10": -0.01}}, {"quantity": "reverse barrier", "definition": "The energy of the saddle less that of the path's end.", "eV": {"r²SCAN+rVV10": 0.28, "HSE06-D3(BJ)": 0.43, "rev-vdW-DF2": 0.03, "RPBE": 0.15}, "agreement": "The slab's 3 methods with dispersion span 0.40 eV, or 143% of r²SCAN+rVV10's value.", "zero_point_term_to_add_eV": {"r²SCAN+rVV10": 0.01}}, {"quantity": "largest rise", "definition": "Each method's own largest rise from one state to a later one, between the reactants and the products, among the states that it calculated. In r²SCAN+rVV10 it's from the path's start to the saddle.", "eV": {"r²SCAN+rVV10": 0.46, "HSE06-D3(BJ)": 0.74, "rev-vdW-DF2": 0.44, "RPBE": 0.9}, "agreement": "The slab's 3 methods with dispersion span 0.30 eV, or 65% of r²SCAN+rVV10's value.", "zero_point_term_to_add_eV": {"r²SCAN+rVV10": -0.02}}, {"quantity": "adsorption energy", "definition": "The energy of the path's start less that of the reactants apart. It's negative where the gas binds, before it reacts. Only places near the reacting sites were searched.", "eV": {"r²SCAN+rVV10": -0.47, "HSE06-D3(BJ)": -0.57, "rev-vdW-DF2": -0.42, "RPBE": 0.28}, "agreement": "The slab's 3 methods with dispersion agree on the sign, and span 0.15 eV, or 32% of r²SCAN+rVV10's value. RPBE, without dispersion, has the opposite sign to r²SCAN+rVV10.", "zero_point_term_to_add_eV": {"r²SCAN+rVV10": 0.01}}, {"quantity": "reaction energy", "definition": "The energy of the path's end less that of the reactants apart. It's negative where the step releases energy. The product is the minimum in which this path ends, and may not be the lowest.", "eV": {"r²SCAN+rVV10": -0.3, "HSE06-D3(BJ)": -0.25, "rev-vdW-DF2": -0.01, "RPBE": 0.75}, "agreement": "The slab's 3 methods with dispersion agree on the sign, and span 0.29 eV, or 97% of r²SCAN+rVV10's value. RPBE, without dispersion, has the opposite sign to r²SCAN+rVV10.", "zero_point_term_to_add_eV": {"r²SCAN+rVV10": -0.01}}, {"quantity": "reaction energy to the lowest product found", "definition": "The energy of the same bond's splitting, to the lowest product of a separate search over sites and conformers, which a learned potential proposed and DFT relaxed. No path to that product was calculated. This case's series take this value. In it C61 is bonded to Cl64, Cl65, Cl63 and P55; Cl62 is bonded to Ga49.", "eV": {"r²SCAN+rVV10": -2.34, "HSE06-D3(BJ)": -2.51, "rev-vdW-DF2": -2.13, "RPBE": -0.93}, "agreement": "The slab's 3 methods with dispersion agree on the sign, and span 0.38 eV, or 16% of r²SCAN+rVV10's value. RPBE, without dispersion, has the same sign as r²SCAN+rVV10."}], "rate_constants": {"about": "log₁₀ of rates in s⁻¹ over one saddle at one site, by harmonic transition-state theory. Each takes its method's energies, and r²SCAN+rVV10's quantum vibrations of the atoms that the zero-point terms cover, with those under 50 cm⁻¹ raised to that. The spread is that of the methods with dispersion. It isn't the whole error, since tunnelling, other paths, anharmonic motion and the other atoms' entropy are left out. None is given where a barrier is too low for the theory, or from a molecule that the method binds by under 3kT. They haven't been checked against measurements, and aren't rates of growth or etching.", "tables": [{"of": "From the gas over the saddle. It's for a free site and an ideal gas at 1 Torr, and holds while adsorbed molecules mostly desorb again. None is given where they would mostly fill the site.", "rates": [{"celsius": 25, "log10_per_second": {"r²SCAN+rVV10": 1.5, "HSE06-D3(BJ)": -1.7, "rev-vdW-DF2": 0.9, "RPBE": -14.0}, "spread_in_decades": 3.2}, {"celsius": 250, "log10_per_second": {"r²SCAN+rVV10": 1.9, "HSE06-D3(BJ)": 0.1, "rev-vdW-DF2": 1.5, "RPBE": -7.0}, "spread_in_decades": 1.8}, {"celsius": 600, "log10_per_second": {"r²SCAN+rVV10": 2.3, "HSE06-D3(BJ)": 1.2, "rev-vdW-DF2": 2.0, "RPBE": -3.0}, "spread_in_decades": 1.1}]}, {"of": "From the path's start over the saddle. The molecule can desorb instead, so this doesn't rank gases by how readily they react.", "rates": [{"celsius": 25, "log10_per_second": {"r²SCAN+rVV10": 5.2, "HSE06-D3(BJ)": 0.4, "rev-vdW-DF2": 5.5, "RPBE": null}, "spread_in_decades": 5.1}, {"celsius": 250, "log10_per_second": {"r²SCAN+rVV10": 8.5, "HSE06-D3(BJ)": 5.8, "rev-vdW-DF2": 8.7, "RPBE": null}, "spread_in_decades": 2.9}, {"celsius": 600, "log10_per_second": {"r²SCAN+rVV10": 10.3, "HSE06-D3(BJ)": 8.6, "rev-vdW-DF2": 10.4, "RPBE": null}, "spread_in_decades": 1.8}]}, {"of": "Backwards from the path's end over the saddle.", "rates": [{"celsius": 25, "log10_per_second": {"r²SCAN+rVV10": 6.9, "HSE06-D3(BJ)": 4.5, "rev-vdW-DF2": 11.2, "RPBE": 9.2}, "spread_in_decades": 6.7}, {"celsius": 250, "log10_per_second": {"r²SCAN+rVV10": 9.0, "HSE06-D3(BJ)": 7.6, "rev-vdW-DF2": 11.4, "RPBE": 10.3}, "spread_in_decades": 3.8}, {"celsius": 600, "log10_per_second": {"r²SCAN+rVV10": 10.1, "HSE06-D3(BJ)": 9.2, "rev-vdW-DF2": 11.5, "RPBE": 10.9}, "spread_in_decades": 2.3}]}]}, "states": {"about": "All of these are r²SCAN+rVV10's, unless a key names another method. An atom's number is its place in the cell, and a bonded neighbour is any atom within about 1.3 times the sum of the covalent radii, which at a saddle can be a mere contact. Energies count from the surface before the step, with any arriving gas far away. An imaginary wavenumber is from DFT's curvature along a direction that the optimiser's model gave, so its size is a lower limit. Atoms' moments are Hirshfeld's. A slab's gap and edges are those of the whole thin slab at its k-points, surface states and underside included, so they aren't the material's own. Those points omit Γ, so they can overstate even the slab's gap, and serve only to compare states. Where a molecule has no bound empty level, its LUMO is a state of its box. The dipole is the whole cell's, and is positive where its positive end is on top.", "in_order": [{"state": "the surface before the step", "is": "a minimum", "bonded_neighbours_Å": {"Ga49": "P59 2.31, P55 2.31, P43 2.32"}, "bader_charges_e": {"Ga49": 0.84}, "gap_eV": {"r²SCAN+rVV10": 1.84, "HSE06-D3(BJ)": 2.26}, "band_edges_from_the_vacuum_eV": {"r²SCAN+rVV10": {"highest_filled": -5.87, "lowest_empty": -4.03}, "HSE06-D3(BJ)": {"highest_filled": -6.09, "lowest_empty": -3.83}}, "dipole_e_Å": 0.0}, {"state": "the arriving gas", "is": "a molecule of CCl₄", "lengths_Å": {"Cl62–C61": 1.77}, "bonded_neighbours_Å": {"C61": "Cl63 1.77, Cl64 1.77, Cl62 1.77, Cl65 1.77", "Cl62": "C61 1.77"}, "bader_charges_e": {"C61": 0.54, "Cl62": -0.13}, "homo_lumo_gap_eV": {"r²SCAN+rVV10": 5.31, "HSE06-D3(BJ)": 6.55}}, {"state": "the path's start", "is": "a minimum", "energy_eV": -0.47, "lengths_Å": {"Cl62–C61": 1.81, "Ga49–Cl62": 2.91}, "bonded_neighbours_Å": {"Ga49": "P59 2.32, P55 2.32, P43 2.33", "C61": "Cl63 1.76, Cl64 1.77, Cl65 1.77, Cl62 1.81", "Cl62": "C61 1.81"}, "bader_charges_e": {"Ga49": 0.87, "C61": 0.53, "Cl62": -0.17, "sum over the atoms from the gas": -0.02}, "gap_eV": {"r²SCAN+rVV10": 1.84, "HSE06-D3(BJ)": 2.26}, "dipole_e_Å": 0.24}, {"state": "the saddle", "is": "a saddle", "energy_eV": -0.02, "lengths_Å": {"Cl62–C61": 2.5, "Ga49–Cl62": 2.32}, "imaginary_wavenumber_per_cm": 196, "bonded_neighbours_Å": {"Ga49": "Cl62 2.32, P59 2.35, P43 2.36, P55 2.37", "C61": "Cl63 1.69, Cl65 1.69, Cl64 1.70", "Cl62": "Ga49 2.32"}, "bader_charges_e": {"Ga49": 1.01, "C61": 0.47, "Cl62": -0.51, "sum over the atoms from the gas": -0.18}, "moments_muB": {"cell": 0.0, "C61": -0.18}, "gap_eV": {"r²SCAN+rVV10": 0.11, "HSE06-D3(BJ)": 0.39}, "dipole_e_Å": 0.52}, {"state": "the path's end", "is": "a minimum", "energy_eV": -0.3, "lengths_Å": {"Cl62–C61": 3.69, "Ga49–Cl62": 2.19}, "bonded_neighbours_Å": {"Ga49": "Cl62 2.19, P55 2.33, P43 2.38, P59 2.40", "C61": "Cl64 1.69, Cl63 1.69, Cl65 1.72", "Cl62": "Ga49 2.19"}, "bader_charges_e": {"Ga49": 1.09, "C61": 0.41, "Cl62": -0.63, "sum over the atoms from the gas": -0.57}, "moments_muB": {"cell": 0.0, "P59": 0.59, "C61": -0.52, "Cl64": -0.14, "Cl63": -0.11}, "gap_eV": {"r²SCAN+rVV10": 0.73, "HSE06-D3(BJ)": 1.17}, "dipole_e_Å": 0.12}]}, "structures": {"about": "Positions in Å of the reacting groups and the atoms that hold them, with the vacuum along +z. The minima and saddles are r²SCAN+rVV10's. The slab is periodic in its plane, so two bonded atoms may be printed a cell apart.", "the path's start": "P43 3.84 -1.37 11.98; Ga49 3.84 0.34 13.57; P55 5.77 1.52 14.10; P59 1.92 1.53 14.08; C61 2.99 -0.83 17.19; Cl62 4.02 -1.47 15.85; Cl63 3.35 0.87 17.45; Cl64 3.36 -1.77 18.64; Cl65 1.28 -1.04 16.77", "the saddle": "P43 3.84 -1.34 11.99; Ga49 3.79 0.20 13.77; P55 5.74 1.50 14.11; P59 1.91 1.57 14.07; C61 1.64 -1.20 17.02; Cl62 3.71 -1.21 15.62; Cl63 1.64 0.42 17.49; Cl64 2.18 -2.35 18.14; Cl65 0.41 -1.72 15.98", "the path's end": "P43 3.85 -1.35 12.00; Ga49 4.02 0.06 13.90; P55 5.79 1.56 14.11; P59 1.96 1.26 13.75; C61 0.52 -0.56 17.19; Cl62 3.84 -1.15 15.72; Cl63 0.89 1.07 16.98; Cl64 1.46 -1.50 18.24; Cl65 -0.24 -1.39 15.89"}, "run_times": ["search for the step's paths with the learned potential PET-MAD and D3(BJ) (65 atoms): 737 s on 16 vCPUs (AMD EPYC).", "starts for a second search with the learned potential PET-MAD and D3(BJ) (65 atoms): 125 s on 8 vCPUs (Intel Xeon).", "searches for saddles and their ends with a learned potential, and not DFT (65 atoms): 94 s on one shared H100.", "single points on a second search's paths with the learned potential PET-MAD and D3(BJ) (65 atoms): 19 s on 4 vCPUs (AMD EPYC).", "r²SCAN+rVV10 relaxation, with the learned potential PET-MAD choosing the steps, 6 runs (60 to 65 atoms): 57 to 527 s each on 16 vCPUs (AMD EPYC, AMD EPYC 9755, Intel Xeon).", "r²SCAN+rVV10 single point, with a search for lower electronic states, 12 runs (60 to 65 atoms): 91 to 788 s each on 16 vCPUs (AMD EPYC, AMD EPYC 9755, Intel Xeon, Intel Xeon 6975P-C).", "r²SCAN+rVV10 relaxation of a molecule in the DFT code, with the learned potential PET-MAD choosing the steps (5 atoms): 13 s on 8 vCPUs (AMD EPYC).", "r²SCAN+rVV10 single point of a molecule in the DFT code, with a search for lower electronic states (5 atoms): 16 s on 8 vCPUs (AMD EPYC).", "r²SCAN+rVV10 search for saddles and their ends in the DFT code, with the learned potential PET-MAD choosing the steps, 2 runs (65 atoms): 2,143 to 15,127 s each on 16 vCPUs (Intel Xeon).", "rev-vdW-DF2 single point, with a search for lower electronic states, 2 runs (60 to 65 atoms): 38 to 106 s each on 16 vCPUs (AMD EPYC, AMD EPYC 9755).", "RPBE single point, with a search for lower electronic states, 2 runs (60 to 65 atoms): 77 to 99 s each on 16 vCPUs (Intel Xeon, Intel Xeon 6975P-C).", "HSE06-D3(BJ) single point, with a search for lower electronic states, 2 runs (60 to 65 atoms): 17 to 22 s each on one H100.", "ωB97M-V single point, with a search for lower electronic states (65 atoms): 37 s on one H100.", "rev-vdW-DF2 single point of a molecule in the DFT code, with a search for lower electronic states (5 atoms): 15 s on 8 vCPUs (AMD EPYC).", "RPBE single point of a molecule in the DFT code, with a search for lower electronic states (5 atoms): 16 s on 8 vCPUs (Intel Xeon).", "HSE06-D3(BJ) single point of a molecule in the DFT code, with a search for lower electronic states (5 atoms): 32 s on 8 vCPUs (Intel Xeon).", "rev-vdW-DF2 single points on 3 structures in the DFT code, with a search for lower electronic states (65 atoms): 394 s on 16 vCPUs (AMD EPYC).", "RPBE single points on 3 structures in the DFT code, with a search for lower electronic states (65 atoms): 307 s on 16 vCPUs (AMD EPYC).", "HSE06-D3(BJ) single points on 3 structures in the DFT code, with a search for lower electronic states (65 atoms): 69 s on one H100.", "r²SCAN+rVV10 force constants by finite differences in the DFT code, 4 runs (60 to 65 atoms): 292 to 10,223 s each on 16 vCPUs (Intel Xeon).", "r²SCAN+rVV10 force constants by finite differences in the DFT code (5 atoms): 65 s on 8 vCPUs (AMD EPYC)."]}